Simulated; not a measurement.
{"formula": "TiTaCrRh", "space_group": "F-43m", "property": "orbital make-up of the electronic states", "method": {"name": "r²SCAN, with Löwdin's projections of the states", "program": "our DFT code", "known_error": "In our tests on 61 crystals, our DFT code and VASP agreed within 0.05 eV on a centre and 1 point on a share nine times in ten, but another choice of orbitals often changes a share by 10 to 60% of itself, and typically moves a centre by 0.1 eV, or by 0.3 for an early metal's d and 0.7 for a metal's p."}, "notes": ["Our DFT code projects the states on free atoms' orbitals, made orthogonal by Löwdin's method, and our own script averages over energy, so counts and shares are approximate.", "A shell's centre is the mean energy of the middle 80% of its filled states, over all its element's atoms, and its marks are the means around their 10% and 90% points. Its count includes its share of the bonds, so a formally empty shell has one too.", "Energies are from the Fermi level, and states are counted down to −12 eV, or −17 for Ti 3d, Ta 5d and Cr 3d. A shell may have gaps between its marks, so its centre is a mean and needn't be a level. Weight in a distant band can pull a mark far out, and the centre too.", "Densities of states are of both spins, and are converged to about 5%, except beside narrow peaks and in dips. Those at the Fermi level are averaged over about 0.1 eV, so beside a steep edge they take in its tail.", "The rest of the states lies in shells that aren't named, such as most elements' outer s, or in no orbital, as between the atoms. Most metals' empty p shells aren't projected on, so their neighbours' counts and shares take in part of that weight.", "These states are calculated without spin–orbit coupling, which would split Ta 5d.", "The remaining notes are on the crystal's structure and ground state.", "r²SCAN puts the magnetic metals Cr, Fe and Co too low in energy beside many of their compounds, so one that has been made can seem unstable, most of all where that element is among its competing phases."], "values": {"filled_shells": {"Ti 3d": {"electrons_per_atom": 2.8, "centre_eV": -2.29, "lower_mark_eV": -4.7, "upper_mark_eV": -0.8}, "Ta 5d": {"electrons_per_atom": 3.9, "centre_eV": -2.89, "lower_mark_eV": -4.9, "upper_mark_eV": -1.1}, "Cr 3d": {"electrons_per_atom": 5.4, "centre_eV": -1.45, "lower_mark_eV": -3.8, "upper_mark_eV": -0.7}, "Rh 4d": {"electrons_per_atom": 8.1, "centre_eV": -4.1, "lower_mark_eV": -5.1, "upper_mark_eV": -2.2}}, "states_at_the_fermi_level_per_eV_per_atom": 0.28, "mean_states_per_eV_per_atom_in_ranges_from_the_fermi_level": {"−1.5 to 0 eV": 1.14, "−0.3 to 0 eV": 0.15, "0 to 0.3 eV": 0.65, "0 to 1.5 eV": 1.07}, "shares_at_the_fermi_level_percent": {"Ti 3d": 23, "Cr 3d": 21, "Rh 4d": 19, "Ta 5d": 18, "the rest": 19}, "states_at_the_fermi_level_per_eV_per_atom_of_its_element": {"Ti 3d": 0.26, "Ta 5d": 0.21, "Cr 3d": 0.24, "Rh 4d": 0.22}}, "structure": {"cell": {"a": 6.171}, "sites": [["Ti", "4a", 0, 0, 0], ["Ta", "4b", 0.5, 0.5, 0.5], ["Cr", "4c", 0.25, 0.25, 0.25], ["Rh", "4d", 0.75, 0.75, 0.75]], "relaxed_in": "r²SCAN", "starting_structure": "a calculated one from the Alexandria database"}, "ground_state": {"method": "r²SCAN", "program": "our DFT code", "energy_above_hull_meV_per_atom": 95, "magnetic_order": "none"}, "notes_on_the_results": {"notes": ["Within 1.5 eV of the Fermi level the density of states, per eV and atom and averaged over about 0.1 eV, is highest (1.94) at −1.35 eV. It stays above half of that from −1.73 to −0.58 eV, which reaches beyond those 1.5 eV. Within 1.5 eV of the Fermi level it is lowest (0.14) at −0.25 eV."]}, "run_times": {"this_property": ["Our DFT code, r²SCAN single point with density of states (4 atoms, 10×10×10 k-mesh, 18×18×18 k-mesh for the density of states): 24 s on 4 vCPUs (Intel Xeon)."]}}